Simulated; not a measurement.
{"formula": "H2SeO3", "space_group": "P2_12_12_1", "property": "spin–orbit splittings at the band edges", "method": {"name": "r²SCAN with spin–orbit coupling", "program": "dft", "known_error": "In our tests on 11 semiconductors with no atom heavier than tellurium, r²SCAN's split-off energies were typically 5% under the measured ones (in Carrier and Wei, arXiv:cond-mat/0403409), while its gaps are usually too narrow, and its spin splittings have had only one test against measurement (Sakano et al., arXiv:1205.3005)."}, "notes": ["The bands, and so the gap, were made self-consistent with spin–orbit coupling, with no atom moved.", "Coordinates of k are in the reciprocal axes of the conventional cell.", "The remaining notes are on the crystal's structure and ground state.", "In a crystal of molecules, the gap in r²SCAN+rVV10 was typically 35 to 45% narrower than by G₀W₀ in our tests."], "structure": {"cell": {"a": 5.063, "b": 5.756, "c": 8.999}, "sites": [["H", "4a", 0.06, 0.0548, 0.3682], ["H", "4a", 0.0953, 0.822, 0.7016], ["Se", "4a", 0.1374, 0.5057, 0.5399], ["O", "4a", 0.109, 0.8006, 0.5899], ["O", "4a", 0.1111, 0.8779, 0.8719], ["O", "4a", 0.1223, 0.5781, 0.1697]], "relaxed_in": "r²SCAN+rVV10", "starting_structure": "a calculated one from the Materials Project"}, "values": {"r²SCAN_gap_without_the_coupling_eV": 4.94, "r²SCAN_gap_with_the_coupling_eV": 4.91, "valence_top_at": "near k = (0.25, 0, 0)", "conduction_bottom_at": "near k = (0, 0.46, 0)", "valence_spin_splitting_meV": 1, "conduction_spin_splitting_meV": 17, "conduction_spin_splitting_coefficient_α_eV_Å": 0.19}, "ground_state": {"method": "r²SCAN+rVV10", "program": "dft", "energy_above_hull_meV_per_atom": 0, "magnetic_order": "none"}, "notes_on_the_results": {"notes": ["Without the coupling, neither edge is a threefold level that lies clear of the other bands, so no split-off energy is given.", "Spins at the valence edge: the band's two branches lie 1.2 meV apart. The edge is a valley away from the k-points at which time reversal makes them meet, so it has no linear coefficient.", "Spins at the conduction edge: the band's two branches lie 17 meV apart. The edge lies 0.046 Å⁻¹ from the zone-boundary point k = (0, 0.5, 0), where time reversal makes them meet, and 5.4 meV lower than the band there. Near that point they part by 2αk, with a linear coefficient α of 0.19 eV Å along [0 1 0] and next to nothing across it. The spins keep mostly to one axis, along [0 1 0]. Their component along it makes up 100% of their squared length, with each direction of k weighted by its splitting squared. Rashba's pattern makes up 0% of the spins' squared length, with the same weights."]}, "run_times": {"this_property": ["r²SCAN single point, 2 runs (24 atoms): 13 s (36 k-points) and 29 s (150 k-points) on 4 vCPUs (AMD EPYC).", "r²SCAN single point with band energies, 2 runs (24 atoms, 36 k-points): 8 s (bands at 32 k-points) and 9 s (bands at 50 k-points) on 16 vCPUs (AMD EPYC).", "r²SCAN single point with band energies (24 atoms, 36 k-points, bands at 25 k-points): 23 s on 4 vCPUs (AMD EPYC).", "r²SCAN+SOC single point with band energies (24 atoms, 36 k-points, with a search for the band edges over many further k-points): 45 s on 16 vCPUs (AMD EPYC).", "Together these used 21 vCPU-minutes."]}}